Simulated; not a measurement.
{"formula": "Mg12RhCu6", "space_group": "Im-3", "property": "relaxed structure and formation energy", "method": {"name": "r²SCAN", "program": "dft", "known_error": "On alloys and other crystals with few anions or none in our tests, it missed measured formation enthalpies by 0.05 eV per atom and volumes by 1.5% on average. Its competing phases and elements may have used any of our builds. Put on one zero, their energies agreed within 0.13 meV per atom in nine of ten, but about one magnetic run in fifty ended in another state."}, "notes": ["A learned potential took the relaxation's first steps, and DFT finished it. No distortion of lower symmetry was looked for, except any that an order of spins or orbitals brings, so the crystal may be unstable against one.", "The hull is built from a list of measured and predicted phases of these elements, in the same method. Most of those were relaxed by a learned potential and then loosely by DFT, which in a few left the potential's cell as it was.", "In our tests the cohesive energies of 22 transition metals missed by 0.4 eV per atom on average, and a compound carries its elements' errors in proportion.", "The states at the Fermi level are averaged over about 0.1 eV.", "The formation energy is relative to hcp Mg, fcc Rh and fcc Cu.", "Our list of phases has no other structure of this formula, so none was compared."], "structure": {"cell": {"a": 8.706}, "sites": [["Mg", "24g", 0, 0.1773, 0.2769], ["Rh", "2a", 0, 0, 0], ["Cu", "12e", 0.1374, 0, 0.5]], "relaxed_in": "r²SCAN", "before_relaxation": {"source": "a calculated one from the Alexandria database", "space_group": "Im-3", "cell": {"a": 8.775}, "sites": [["Mg", "24g", 0, 0.1771, 0.2768], ["Rh", "2a", 0, 0, 0], ["Cu", "12e", 0.1385, 0, 0.5]]}}, "values": {"formation_energy_eV_per_atom": -0.076, "energy_above_hull_meV_per_atom": 80, "cohesive_energy_eV_per_atom": 2.67, "band_gap_eV": 0.0, "states_at_fermi_level_per_eV_per_atom": 0.25, "unenhanced_sommerfeld_coefficient_mJ_per_K2_per_mol_of_atoms": 0.6, "density_g_per_cm3": 3.9, "volume_Å3_per_atom": 17.37, "magnetic_order": "none", "dimensions_of_bonding": 3, "is_polar": false, "nearest_neighbours_Å": {"Cu–Cu": 2.39, "Mg–Cu": 2.53, "Mg–Rh": 2.86}, "neighbours": {"Mg": "4 Cu (1 at 2.53, 2 at 2.75 and 1 at 3.06 Å), 1 Rh at 2.86 Å and 5 Mg (4 at 2.99 and 1 at 3.09 Å)", "Rh": "12 Mg at 2.86 Å [icosahedron]", "Cu": "1 Cu at 2.39 Å and 8 Mg (2 at 2.53, 4 at 2.75 and 2 at 3.06 Å)"}, "lowest_mixture_of_other_formulas": [{"formula": "Mg44Rh7", "space_group": "F-43m", "share_of_atoms": 0.384, "formation_energy_eV_per_atom": -0.228, "structure_is_from": "the Materials Project"}, {"formula": "MgCu2", "space_group": "Fd-3m", "share_of_atoms": 0.331, "formation_energy_eV_per_atom": -0.126, "structure_is_from": "the Materials Project"}, {"formula": "Mg2Cu", "space_group": "Fddd", "share_of_atoms": 0.286, "formation_energy_eV_per_atom": -0.095, "structure_is_from": "the Materials Project"}], "energy_above_that_mixture_meV_per_atom": 80}, "notes_on_the_results": {"notes": ["No lower state came from starting with parallel spins."]}, "run_times": {"relaxation_and_ground_state": ["The learned potential PET-MAD, first guess at the structure, which DFT may not use (19 atoms): 16 s on 4 vCPUs (AMD EPYC).", "r²SCAN single point, 5 runs (19 atoms): from 16 s (5×5×5 k-mesh, light settings) to 37 s (256 k-points) on 4 vCPUs (Intel Xeon), summing to 2.2 min.", "r²SCAN relaxation (19 atoms, 5×5×5 k-mesh, 4 steps): 9 s on 16 vCPUs (Intel Xeon).", "r²SCAN single point with band energies (19 atoms, 6×6×6 k-mesh, bands at 59 k-points): 14 s on 16 vCPUs (Intel Xeon).", "Together these used 16 vCPU-minutes."]}}